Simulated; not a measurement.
{"formula": "Sc4PtAg3", "space_group": "P4/mmm", "property": "Bader charges", "method": {"name": "r²SCAN, with Bader's analysis of the density", "program": "our DFT code", "known_error": "In our tests on over 100 crystals, our DFT code's and VASP's mean charges of an element differed by 0.01 e in the median, and by about 0.3 e at most, in perchlorates, where our DFT code's match a calculation with all the electrons."}, "notes": ["Sites are numbered by element in the order of the structure's list, and are given only where an element's atoms differ by 0.05 e or more.", "A Bader charge is not an oxidation state: in a salt it's usually smaller, and in an alloy it also counts how the atoms share the space.", "Our own script averages the atoms' charges, and gives any maximum of the density on a bond between two like atoms of a non-metal or metalloid to those atoms.", "Electrons between the atoms, as in an electride, count as an atom's unless the density has a maximum there.", "The values leave out spin–orbit coupling."], "values": {"mean_charges_e": {"Sc": 1.58, "Pt": -1.94, "Ag": -1.47}, "charges_of_unlike_sites_e": {"Sc1": 1.62, "Sc2": 1.55, "Ag1": -1.53, "Ag2": -1.43}, "mean_basin_volumes_Å3": {"Sc": 11.6, "Pt": 27.5, "Ag": 27.0}}, "structure": {"cell": {"a": 3.369, "c": 13.627}, "sites": [["Sc", "2g", 0, 0, 0.115], ["Sc", "2g", 0, 0, 0.372], ["Pt", "1c", 0.5, 0.5, 0], ["Ag", "1d", 0.5, 0.5, 0.5], ["Ag", "2h", 0.5, 0.5, 0.2455]], "relaxed_in": "r²SCAN", "starting_structure": "a calculated one from the Alexandria database"}, "ground_state": {"method": "r²SCAN", "program": "our DFT code", "energy_above_hull_meV_per_atom": 34, "magnetic_order": "none"}, "run_times": {"this_property": ["Our DFT code, r²SCAN single point with Bader charges (8 atoms, 576 k-points): 22 s on 4 vCPUs (AMD EPYC)."]}}